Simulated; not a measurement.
{"formula": "LiBiOS", "space_group": "Pca2_1", "property": "one free layer's structure and bands, and the energy to peel it off the crystal", "method": {"name": "r²SCAN+rVV10, with HSE06 for the gap that is marked so", "program": "dft", "known_error": "In our tests its exfoliation energies lay within the wide scatter of measurements for three crystals and 35% under the one measurement for a fourth, the gaps of 11 monolayers were on average a fifth narrower than tunnelling spectra give on a substrate (which itself narrows them), and the ionisation energies of three dichalcogenides were within 0.15 eV of the usual values on a substrate, so that with the narrow gaps their affinities came out 0.4 to 0.6 eV too large, while wide-gap BN's ionisation energy was 1.5 eV too small. Those tests were all without HSE06."}, "notes": ["X lies along the layer's a, and Y along its b.", "The layer's other figures leave out spin–orbit coupling.", "The layer was relaxed with about 14 Å of vacuum between its images, keeping its symmetry, and wasn't tested for distortions or unstable vibrations. Its cell is converged to about 0.3% by its stress, with any steps made between relaxations in fixed cells.", "The space group and the ground state are the bulk crystal's, as are the sizes of the errors in the later notes, though their warnings about the method hold for the layer too.", "The remaining notes are on the crystal's structure and ground state.", "The ground state's two gaps alone don't show whether spin–orbit coupling has inverted the bands.", "Without spin–orbit coupling, the gap in r²SCAN+rVV10 of a compound of Pb, Bi or Po can be far wider than the real one, as it is in PbTe and Bi₂Te₃.", "With spin–orbit coupling a gap in r²SCAN+rVV10 is usually too narrow, unless the bands are inverted, so it needn't be nearer the real one than the gap without."], "caution": "Some of these results are doubtful; see the notes after them.", "structure": {"free_layer": {"layer_group_in_its_standard_setting": "pb2_1a", "cell": {"a": 5.605, "b": 5.752, "gamma": 90.0}, "columns": ["element", "x", "y", "height_Å"], "atoms": [["Li", 0.0671, 0.3601, -0.362], ["Li", 0.5671, 0.1399, -0.362], ["Li", 0.0671, 0.8601, 0.362], ["Li", 0.5671, 0.6399, 0.362], ["Bi", 0.4272, 0.5005, -2.813], ["Bi", 0.9272, 0.9995, -2.813], ["Bi", 0.4272, 0.0005, 2.813], ["Bi", 0.9272, 0.4995, 2.813], ["O", 0.4045, 0.4352, -0.835], ["O", 0.9045, 0.0648, -0.835], ["O", 0.4045, 0.9352, 0.835], ["O", 0.9045, 0.5648, 0.835], ["S", 0.4155, 0.9587, -2.766], ["S", 0.9155, 0.5413, -2.766], ["S", 0.4155, 0.4587, 2.766], ["S", 0.9155, 0.0413, 2.766]], "relaxed_in": "r²SCAN+rVV10"}, "bulk_crystal": {"cell": {"a": 5.662, "b": 9.32, "c": 5.615}, "sites": [["Li", "4a", 0.1592, 0.0306, 0], ["Bi", "4a", 0.0105, 0.3025, 0.3362], ["O", "4a", 0.0535, 0.0855, 0.3229], ["S", "4a", 0.0084, 0.6754, 0.3448]], "relaxed_in": "r²SCAN+rVV10", "starting_structure": "a calculated one from the Open Quantum Materials Database"}}, "values": {"exfoliation_energy_meV_per_Å2": 26.9, "exfoliation_energy_meV_per_atom": 53, "layer_band_gap_eV": 1.82, "layer_gap_is_direct": true, "layer_valence_top_at": "a point near Y", "layer_conduction_bottom_at": "a point near Y", "layer_band_gap_hse06_eV": 2.12, "layer_band_gap_with_spin_orbit_eV": 1.38, "layer_ionisation_energy_eV": 5.18, "layer_electron_affinity_eV": 3.36, "layer_magnetic_order": "none", "layer_thickness_between_outermost_nuclei_Å": 5.63, "layer_strain_when_freed_percent": {"least": -0.2, "greatest": 1.6}, "layer_spacing_in_the_crystal_Å": 9.32, "shortest_contact_between_layers_Å": 3.48}, "ground_state": {"method": "r²SCAN+rVV10", "program": "dft", "energy_above_hull_meV_per_atom": 55, "magnetic_order": "none"}, "notes_on_the_results": {"notes": ["Where the edges lie is less sure than the gap, since other valleys may come close.", "In HSE06, by the DFT code, at the same positions and without spin–orbit coupling, the layer's gap is 2.12 eV, direct or nearly so. The crystal's gap in HSE06 is 1.39 eV.", "In the DFT code's r²SCAN+rVV10, the layer's gap is 1.38 eV with spin–orbit coupling and 1.82 eV without.", "The shortest contact between the crystal's layers is Bi–S, which may be partly a chemical bond, unlike those in the van der Waals crystals of our tests."]}, "run_times": {"this_property": ["r²SCAN+rVV10 single point, 7 runs (16 atoms): from 19 s (48 k-points) to 28 s (16 k-points, cell with vacuum) on 4 vCPUs (Intel Xeon), summing to 2.7 min.", "r²SCAN+rVV10 single point, 2 runs (16 atoms, 48 k-points): 9 to 10 s each on 16 vCPUs (Intel Xeon).", "r²SCAN+rVV10 relaxation in a fixed cell, 4 runs (16 atoms, 16 k-points, cell with vacuum): from 13 s (6 steps) to 74 s (9 steps) on 16 vCPUs (Intel Xeon), summing to 2.2 min.", "r²SCAN+rVV10 single point with band energies, 11 runs (16 atoms, 16 k-points, cell with vacuum): from 15 s (bands at 30 k-points) to 37 s (bands at 39 k-points) on 16 vCPUs (Intel Xeon), summing to 4.2 min.", "r²SCAN+rVV10 single point with band energies (16 atoms, 16 k-points, bands at 7 k-points, cell with vacuum): 29 s on 4 vCPUs (Intel Xeon).", "HSE06 single point with band energies (16 atoms, 18 k-points, bands at 5 k-points): 36 s on 32 vCPUs (Intel Xeon).", "HSE06 single point with band energies (16 atoms, 75 k-points, bands at 3 k-points): 77 s on 16 vCPUs (Intel Xeon).", "r²SCAN+rVV10+SOC single point with band energies, 2 runs (16 atoms, 12 k-points, cell with vacuum): 36 s (bands at 14 k-points) and 36 s (with a search for the band edges over many further k-points) on 16 vCPUs (Intel Xeon).", "Together these used 3.0 vCPU-hours."]}}